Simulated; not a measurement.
{"series": "dissociative adsorption, as the crystal changes (reaction: SiHCl₃(g) → SiHCl₂* + Cl*; face: (110); cover of the other sites: H; site: two bonded surface atoms)", "what_changes": "the crystal", "about": "These values are gathered from the members' own records, and the series may have further members that aren't given here. A pair of members is compared in the methods that have both. The methods disagree on it if two put it in opposite orders, each by more than any stated margin, and it's otherwise too close to tell if one is within that margin. Signs are counted likewise. A percentage is null where the mean size is within the margin. Agreement between methods doesn't show that they're right.", "quantities": [{"quantity": "the barrier from the lowest earlier minimum on the surface to the saddle, in eV", "methods_and_checks": ["Plane-wave PAW DFT on slabs in the DFT code, with no zero-point terms. A learned potential proposed the structures, r²SCAN+rVV10 converged them, and any other method is a single point on those. This sort of step missed our check against measurements. Against 3 measured activation energies of hydrides' and HCl's sticking on Si(001) and Ge(001), with zero-point terms added and the lowest of our mechanisms for each, r²SCAN+rVV10 was off by 0.33 eV on average (98% of their mean size), and too low in each. On the same structures the error was 0.26 eV (77%) in HSE06-D3(BJ), 0.21 eV (62%) in rev-vdW-DF2, 0.19 eV (57%) in RPBE. An apparent activation energy of sticking is only a rough measure of the saddle's energy from the gas. RPBE has no dispersion term, so can put a state that dispersion binds, as it does a large adsorbed molecule, far too high. The methods' agreement is therefore also counted without it. A value “on a cluster” is a hybrid's on the slab, corrected to the named method on a cluster that is cut from it, and so isn't independent of that hybrid's."], "members": [{"member": "Ge, at two bonded surface atoms (bare Ge and bare Ge)", "r²SCAN+rVV10": 0.46, "HSE06-D3(BJ)": 0.48, "rev-vdW-DF2": 0.55, "RPBE": 0.7, "ωB97M-V on a cluster": 0.55}, {"member": "Si, at two bonded surface atoms (bare Si and bare Si)", "r²SCAN+rVV10": 0.19, "CCSD(T) on a cluster": 0.28, "HSE06-D3(BJ)": 0.18, "rev-vdW-DF2": 0.2, "RPBE": 0.34, "ωB97M-V on a cluster": 0.23}], "agreement": {"margin": 0.03, "all methods but RPBE and ωB97M-V on a cluster and CCSD(T) on a cluster": {"on_each_member's_sign": {"agree": 2, "disagree": 0}, "on_each_pair's_order": {"agree": 1, "disagree": 0}}, "all methods": {"on_each_member's_sign": {"agree": 2, "disagree": 0}, "on_each_pair's_order": {"agree": 1, "disagree": 0}}, "HSE06-D3(BJ) against r²SCAN+rVV10": {"on_each_member's_sign": {"agree": 2, "disagree": 0}, "on_each_pair's_order": {"agree": 1, "disagree": 0}, "mean_difference": 0.005, "mean_absolute_difference_as_percent_of_the_mean_size": 4.6, "mean_absolute_difference_in_changes_between_members_as_percent_of_their_mean_size": 11.1}, "rev-vdW-DF2 against r²SCAN+rVV10": {"on_each_member's_sign": {"agree": 2, "disagree": 0}, "on_each_pair's_order": {"agree": 1, "disagree": 0}, "mean_difference": 0.05, "mean_absolute_difference_as_percent_of_the_mean_size": 15.4, "mean_absolute_difference_in_changes_between_members_as_percent_of_their_mean_size": 29.6}, "RPBE against r²SCAN+rVV10": {"on_each_member's_sign": {"agree": 2, "disagree": 0}, "on_each_pair's_order": {"agree": 1, "disagree": 0}, "mean_difference": 0.195, "mean_absolute_difference_as_percent_of_the_mean_size": 60.0, "mean_absolute_difference_in_changes_between_members_as_percent_of_their_mean_size": 33.3}, "ωB97M-V on a cluster against r²SCAN+rVV10": {"on_each_member's_sign": {"agree": 2, "disagree": 0}, "on_each_pair's_order": {"agree": 1, "disagree": 0}, "mean_difference": 0.065, "mean_absolute_difference_as_percent_of_the_mean_size": 20.0, "mean_absolute_difference_in_changes_between_members_as_percent_of_their_mean_size": 18.5}}}, {"quantity": "the largest rise on the whole way from the reactants to the products, any desorption included, in eV", "methods_and_checks": ["Plane-wave PAW DFT on slabs in the DFT code, with no zero-point terms. A learned potential proposed the structures, r²SCAN+rVV10 converged them, and any other method is a single point on those. This sort of step missed our check against measurements. Against 3 measured activation energies of hydrides' and HCl's sticking on Si(001) and Ge(001), with zero-point terms added and the lowest of our mechanisms for each, r²SCAN+rVV10 was off by 0.33 eV on average (98% of their mean size), and too low in each. On the same structures the error was 0.26 eV (77%) in HSE06-D3(BJ), 0.21 eV (62%) in rev-vdW-DF2, 0.19 eV (57%) in RPBE. An apparent activation energy of sticking is only a rough measure of the saddle's energy from the gas. RPBE has no dispersion term, so can put a state that dispersion binds, as it does a large adsorbed molecule, far too high. The methods' agreement is therefore also counted without it. A value “on a cluster” is a hybrid's on the slab, corrected to the named method on a cluster that is cut from it, and so isn't independent of that hybrid's."], "members": [{"member": "Ge, at two bonded surface atoms (bare Ge and bare Ge)", "r²SCAN+rVV10": 0.46, "HSE06-D3(BJ)": 0.48, "rev-vdW-DF2": 0.55, "RPBE": 0.94, "ωB97M-V on a cluster": 0.55}, {"member": "Si, at two bonded surface atoms (bare Si and bare Si)", "r²SCAN+rVV10": 0.19, "CCSD(T) on a cluster": 0.28, "HSE06-D3(BJ)": 0.18, "rev-vdW-DF2": 0.2, "RPBE": 0.56, "ωB97M-V on a cluster": 0.23}], "agreement": {"margin": 0.03, "all methods but RPBE and ωB97M-V on a cluster and CCSD(T) on a cluster": {"on_each_member's_sign": {"agree": 2, "disagree": 0}, "on_each_pair's_order": {"agree": 1, "disagree": 0}}, "all methods": {"on_each_member's_sign": {"agree": 2, "disagree": 0}, "on_each_pair's_order": {"agree": 1, "disagree": 0}}, "HSE06-D3(BJ) against r²SCAN+rVV10": {"on_each_member's_sign": {"agree": 2, "disagree": 0}, "on_each_pair's_order": {"agree": 1, "disagree": 0}, "mean_difference": 0.005, "mean_absolute_difference_as_percent_of_the_mean_size": 4.6, "mean_absolute_difference_in_changes_between_members_as_percent_of_their_mean_size": 11.1}, "rev-vdW-DF2 against r²SCAN+rVV10": {"on_each_member's_sign": {"agree": 2, "disagree": 0}, "on_each_pair's_order": {"agree": 1, "disagree": 0}, "mean_difference": 0.05, "mean_absolute_difference_as_percent_of_the_mean_size": 15.4, "mean_absolute_difference_in_changes_between_members_as_percent_of_their_mean_size": 29.6}, "RPBE against r²SCAN+rVV10": {"on_each_member's_sign": {"agree": 2, "disagree": 0}, "on_each_pair's_order": {"agree": 1, "disagree": 0}, "mean_difference": 0.425, "mean_absolute_difference_as_percent_of_the_mean_size": 130.8, "mean_absolute_difference_in_changes_between_members_as_percent_of_their_mean_size": 40.7}, "ωB97M-V on a cluster against r²SCAN+rVV10": {"on_each_member's_sign": {"agree": 2, "disagree": 0}, "on_each_pair's_order": {"agree": 1, "disagree": 0}, "mean_difference": 0.065, "mean_absolute_difference_as_percent_of_the_mean_size": 20.0, "mean_absolute_difference_in_changes_between_members_as_percent_of_their_mean_size": 18.5}}}, {"quantity": "the saddle's energy from the gas, in eV", "methods_and_checks": ["Plane-wave PAW DFT on slabs in the DFT code, with no zero-point terms. A learned potential proposed the structures, r²SCAN+rVV10 converged them, and any other method is a single point on those. This sort of step missed our check against measurements. Against 3 measured activation energies of hydrides' and HCl's sticking on Si(001) and Ge(001), with zero-point terms added and the lowest of our mechanisms for each, r²SCAN+rVV10 was off by 0.33 eV on average (98% of their mean size), and too low in each. On the same structures the error was 0.26 eV (77%) in HSE06-D3(BJ), 0.21 eV (62%) in rev-vdW-DF2, 0.19 eV (57%) in RPBE. An apparent activation energy of sticking is only a rough measure of the saddle's energy from the gas. RPBE has no dispersion term, so can put a state that dispersion binds, as it does a large adsorbed molecule, far too high. The methods' agreement is therefore also counted without it. A value “on a cluster” is a hybrid's on the slab, corrected to the named method on a cluster that is cut from it, and so isn't independent of that hybrid's."], "members": [{"member": "Ge, at two bonded surface atoms (bare Ge and bare Ge)", "r²SCAN+rVV10": 0.1, "HSE06-D3(BJ)": -0.05, "rev-vdW-DF2": 0.23, "RPBE": 0.94, "ωB97M-V on a cluster": 0.06}, {"member": "Si, at two bonded surface atoms (bare Si and bare Si)", "r²SCAN+rVV10": -0.18, "CCSD(T) on a cluster": -0.14, "HSE06-D3(BJ)": -0.37, "rev-vdW-DF2": -0.17, "RPBE": 0.56, "ωB97M-V on a cluster": -0.27}], "agreement": {"margin": 0.03, "all methods but RPBE and ωB97M-V on a cluster and CCSD(T) on a cluster": {"on_each_member's_sign": {"agree": 1, "disagree": 1}, "on_each_pair's_order": {"agree": 1, "disagree": 0}}, "all methods": {"on_each_member's_sign": {"agree": 0, "disagree": 2}, "on_each_pair's_order": {"agree": 1, "disagree": 0}}, "HSE06-D3(BJ) against r²SCAN+rVV10": {"on_each_member's_sign": {"agree": 1, "disagree": 1}, "on_each_pair's_order": {"agree": 1, "disagree": 0}, "mean_difference": -0.17, "mean_absolute_difference_as_percent_of_the_mean_size": 121.4, "mean_absolute_difference_in_changes_between_members_as_percent_of_their_mean_size": 14.3}, "rev-vdW-DF2 against r²SCAN+rVV10": {"on_each_member's_sign": {"agree": 2, "disagree": 0}, "on_each_pair's_order": {"agree": 1, "disagree": 0}, "mean_difference": 0.07, "mean_absolute_difference_as_percent_of_the_mean_size": 50.0, "mean_absolute_difference_in_changes_between_members_as_percent_of_their_mean_size": 42.9}, "RPBE against r²SCAN+rVV10": {"on_each_member's_sign": {"agree": 1, "disagree": 1}, "on_each_pair's_order": {"agree": 1, "disagree": 0}, "mean_difference": 0.79, "mean_absolute_difference_as_percent_of_the_mean_size": 564.3, "mean_absolute_difference_in_changes_between_members_as_percent_of_their_mean_size": 35.7}, "ωB97M-V on a cluster against r²SCAN+rVV10": {"on_each_member's_sign": {"agree": 2, "disagree": 0}, "on_each_pair's_order": {"agree": 1, "disagree": 0}, "mean_difference": -0.065, "mean_absolute_difference_as_percent_of_the_mean_size": 46.4, "mean_absolute_difference_in_changes_between_members_as_percent_of_their_mean_size": 17.9}}}, {"quantity": "the adsorption energy, in eV", "methods_and_checks": ["Plane-wave PAW DFT on slabs in the DFT code, with no zero-point terms. A learned potential proposed the structures, r²SCAN+rVV10 converged them, and any other method is a single point on those. This sort of step missed our check against measurements. Against 3 measured activation energies of hydrides' and HCl's sticking on Si(001) and Ge(001), with zero-point terms added and the lowest of our mechanisms for each, r²SCAN+rVV10 was off by 0.33 eV on average (98% of their mean size), and too low in each. On the same structures the error was 0.26 eV (77%) in HSE06-D3(BJ), 0.21 eV (62%) in rev-vdW-DF2, 0.19 eV (57%) in RPBE. An apparent activation energy of sticking is only a rough measure of the saddle's energy from the gas. RPBE has no dispersion term, so can put a state that dispersion binds, as it does a large adsorbed molecule, far too high. The methods' agreement is therefore also counted without it. A value “on a cluster” is a hybrid's on the slab, corrected to the named method on a cluster that is cut from it, and so isn't independent of that hybrid's."], "members": [{"member": "Ge, at two bonded surface atoms (bare Ge and bare Ge)", "r²SCAN+rVV10": -0.36, "HSE06-D3(BJ)": -0.52, "rev-vdW-DF2": -0.32, "RPBE": 0.24, "ωB97M-V on a cluster": -0.49}, {"member": "Si, at two bonded surface atoms (bare Si and bare Si)", "r²SCAN+rVV10": -0.37, "CCSD(T) on a cluster": -0.43, "HSE06-D3(BJ)": -0.54, "rev-vdW-DF2": -0.38, "RPBE": 0.22, "ωB97M-V on a cluster": -0.5}], "agreement": {"margin": 0.03, "all methods but RPBE and ωB97M-V on a cluster and CCSD(T) on a cluster": {"on_each_member's_sign": {"agree": 2, "disagree": 0}, "on_each_pair's_order": {"agree": 0, "disagree": 0, "too_close_to_tell": 1}}, "all methods": {"on_each_member's_sign": {"agree": 0, "disagree": 2}, "on_each_pair's_order": {"agree": 0, "disagree": 0, "too_close_to_tell": 1}}, "HSE06-D3(BJ) against r²SCAN+rVV10": {"on_each_member's_sign": {"agree": 2, "disagree": 0}, "on_each_pair's_order": {"agree": 0, "disagree": 0, "too_close_to_tell": 1}, "mean_difference": -0.165, "mean_absolute_difference_as_percent_of_the_mean_size": 45.2, "mean_absolute_difference_in_changes_between_members_as_percent_of_their_mean_size": null}, "rev-vdW-DF2 against r²SCAN+rVV10": {"on_each_member's_sign": {"agree": 2, "disagree": 0}, "on_each_pair's_order": {"agree": 0, "disagree": 0, "too_close_to_tell": 1}, "mean_difference": 0.015, "mean_absolute_difference_as_percent_of_the_mean_size": 6.8, "mean_absolute_difference_in_changes_between_members_as_percent_of_their_mean_size": null}, "RPBE against r²SCAN+rVV10": {"on_each_member's_sign": {"agree": 0, "disagree": 2}, "on_each_pair's_order": {"agree": 0, "disagree": 0, "too_close_to_tell": 1}, "mean_difference": 0.595, "mean_absolute_difference_as_percent_of_the_mean_size": 163.0, "mean_absolute_difference_in_changes_between_members_as_percent_of_their_mean_size": null}, "ωB97M-V on a cluster against r²SCAN+rVV10": {"on_each_member's_sign": {"agree": 2, "disagree": 0}, "on_each_pair's_order": {"agree": 0, "disagree": 0, "too_close_to_tell": 1}, "mean_difference": -0.13, "mean_absolute_difference_as_percent_of_the_mean_size": 35.6, "mean_absolute_difference_in_changes_between_members_as_percent_of_their_mean_size": null}}}, {"quantity": "the reaction energy, in eV", "methods_and_checks": ["Plane-wave PAW DFT on slabs in the DFT code, with no zero-point terms. A learned potential proposed the structures, r²SCAN+rVV10 converged them, and any other method is a single point on those. This sort of step missed our check against measurements. Against 3 measured activation energies of hydrides' and HCl's sticking on Si(001) and Ge(001), with zero-point terms added and the lowest of our mechanisms for each, r²SCAN+rVV10 was off by 0.33 eV on average (98% of their mean size), and too low in each. On the same structures the error was 0.26 eV (77%) in HSE06-D3(BJ), 0.21 eV (62%) in rev-vdW-DF2, 0.19 eV (57%) in RPBE. An apparent activation energy of sticking is only a rough measure of the saddle's energy from the gas. RPBE has no dispersion term, so can put a state that dispersion binds, as it does a large adsorbed molecule, far too high. The methods' agreement is therefore also counted without it. A value “on a cluster” is a hybrid's on the slab, corrected to the named method on a cluster that is cut from it, and so isn't independent of that hybrid's."], "members": [{"member": "Ge, at two bonded surface atoms (bare Ge and bare Ge)", "r²SCAN+rVV10": -1.59, "HSE06-D3(BJ)": -1.84, "rev-vdW-DF2": -1.24, "RPBE": -0.38, "ωB97M-V on a cluster": -1.75}, {"member": "Si, at two bonded surface atoms (bare Si and bare Si)", "r²SCAN+rVV10": -2.38, "CCSD(T) on a cluster": -2.47, "HSE06-D3(BJ)": -2.59, "rev-vdW-DF2": -2.21, "RPBE": -1.28, "ωB97M-V on a cluster": -2.48}], "agreement": {"margin": 0.03, "all methods but RPBE and ωB97M-V on a cluster and CCSD(T) on a cluster": {"on_each_member's_sign": {"agree": 2, "disagree": 0}, "on_each_pair's_order": {"agree": 1, "disagree": 0}}, "all methods": {"on_each_member's_sign": {"agree": 2, "disagree": 0}, "on_each_pair's_order": {"agree": 1, "disagree": 0}}, "HSE06-D3(BJ) against r²SCAN+rVV10": {"on_each_member's_sign": {"agree": 2, "disagree": 0}, "on_each_pair's_order": {"agree": 1, "disagree": 0}, "mean_difference": -0.23, "mean_absolute_difference_as_percent_of_the_mean_size": 11.6, "mean_absolute_difference_in_changes_between_members_as_percent_of_their_mean_size": 5.1}, "rev-vdW-DF2 against r²SCAN+rVV10": {"on_each_member's_sign": {"agree": 2, "disagree": 0}, "on_each_pair's_order": {"agree": 1, "disagree": 0}, "mean_difference": 0.26, "mean_absolute_difference_as_percent_of_the_mean_size": 13.1, "mean_absolute_difference_in_changes_between_members_as_percent_of_their_mean_size": 22.8}, "RPBE against r²SCAN+rVV10": {"on_each_member's_sign": {"agree": 2, "disagree": 0}, "on_each_pair's_order": {"agree": 1, "disagree": 0}, "mean_difference": 1.15, "mean_absolute_difference_as_percent_of_the_mean_size": 58.2, "mean_absolute_difference_in_changes_between_members_as_percent_of_their_mean_size": 13.9}, "ωB97M-V on a cluster against r²SCAN+rVV10": {"on_each_member's_sign": {"agree": 2, "disagree": 0}, "on_each_pair's_order": {"agree": 1, "disagree": 0}, "mean_difference": -0.13, "mean_absolute_difference_as_percent_of_the_mean_size": 6.5, "mean_absolute_difference_in_changes_between_members_as_percent_of_their_mean_size": 7.6}}}]}